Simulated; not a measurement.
{"formula": "Cu2SnS3", "space_group": "Cmc2_1", "property": "relaxed structure and formation energy", "method": {"name": "r²SCAN", "program": "dft", "known_error": "On compounds other than oxides and halides in our tests, it missed measured formation enthalpies by 0.06 eV per atom and volumes by 1.6% on average. Its competing phases and elements may have used one too. Put on one zero, their energies agreed within 0.13 meV per atom in nine of ten, but about one magnetic run in fifty ended in another state."}, "notes": ["A learned potential took the relaxation's first steps, and DFT finished it. No distortion of lower symmetry was looked for, except any that an order of spins or orbitals brings, so the crystal may be unstable against one.", "The values with spin–orbit coupling rest on a further run, with no atom moved. All the others leave it out.", "The hull is built from a list of measured and predicted phases of these elements, in the same method. Most of those were relaxed by a learned potential and then loosely by DFT, which in a few left the potential's cell as it was.", "In our tests the cohesive energies of 22 transition metals missed by 0.4 eV per atom on average, and a compound carries its elements' errors in proportion.", "A label such as S1 counts that element's sites, in the structure's order.", "The formation energy is relative to fcc Cu, grey Sn and orthorhombic S₈.", "r²SCAN puts Cu's and Ag's filled d levels too high, so such a compound's gap is typically 0.6 to 1.1 eV too narrow, and can close."], "caution": "Some of these results are doubtful; see the notes after them.", "structure": {"cell": {"a": 11.439, "b": 6.619, "c": 6.339}, "sites": [["Cu", "8b", 0.1693, 0.1645, 0], ["Sn", "4a", 0, 0.3158, 0.4817], ["S", "4a", 0, 0.3175, 0.8789], ["S", "8b", 0.1766, 0.1564, 0.3612]], "relaxed_in": "r²SCAN", "before_relaxation": {"source": "a calculated one from the Alexandria database", "space_group": "Cmc2_1", "cell": {"a": 11.559, "b": 6.683, "c": 6.389}, "sites": [["Cu", "8b", 0.1695, 0.1646, 0], ["Sn", "4a", 0, 0.316, 0.4819], ["S", "4a", 0, 0.3156, 0.8812], ["S", "8b", 0.1771, 0.1558, 0.3619]]}}, "values": {"formation_energy_eV_per_atom": -0.412, "energy_above_hull_meV_per_atom": 30, "cohesive_energy_eV_per_atom": 3.73, "band_gap_eV": 0.0, "states_at_fermi_level_per_eV_per_atom": 0.003, "unenhanced_sommerfeld_coefficient_mJ_per_K2_per_mol_of_atoms": 0.008, "density_g_per_cm3": 4.73, "volume_Å3_per_atom": 20.0, "magnetic_order": "none", "formation_energy_with_spin_orbit_eV_per_atom": -0.409, "band_gap_with_spin_orbit_eV": 0.0, "states_at_fermi_level_with_spin_orbit_per_eV_per_atom": 0.003, "dimensions_of_bonding": 3, "is_polar": true, "nearest_neighbours_Å": {"Cu–S": 2.29, "Sn–S": 2.4}, "neighbours": {"Cu": "4 S (1 at 2.29, 2 at 2.30 and 1 at 2.32 Å) [CuS₄ tetrahedron]", "Sn": "4 S (2 at 2.40, 1 at 2.51 and 1 at 2.52 Å) [SnS₄ tetrahedron, angles 105 to 114°]", "S1": "2 Cu at 2.32 Å and 2 Sn at 2.51 and 2.52 Å", "S2": "3 Cu (1 at 2.29 and 2 at 2.30 Å) and 1 Sn at 2.40 Å"}, "shortest_distances_of_other_pairs_Å": {"Cu–Sn": 3.72, "Cu–Cu": 3.79, "Sn–Sn": 4.0}, "lowest_mixture_of_other_formulas": [{"formula": "Cu3SnS4", "space_group": "I-42m", "share_of_atoms": 0.889, "formation_energy_eV_per_atom": -0.435, "structure_is_from": "Alexandria"}, {"formula": "SnS", "space_group": "Pnma", "share_of_atoms": 0.111, "formation_energy_eV_per_atom": -0.488, "structure_is_from": "the Materials Project"}], "energy_above_that_mixture_meV_per_atom": 30}, "measured": ["Measured on Cu2SnS3 (cubic, F-43m): density 4.69 g/cm³ (X-ray density from lattice parameters).", "Measured on Cu2SnS3 (ZnS type, F-43m): density 4.74 g/cm³ (directly measured, not X-ray).", "Measured on Cu2SnS3 (cubic, F-43m): density 4.68 g/cm³ (directly measured).", "Measured on Cu2SnS3 (Cc): formation enthalpy -264 kJ/mol, or -0.456 eV per atom (from its formation enthalpy from sulphides).", "Measured on Cu2SnS3 (phase not stated): formation enthalpy -242.6 kJ/mol (298 K, EMF).", "Measured on Cu2SnS3 (phase not stated): formation enthalpy -242.6 kJ/mol, or -0.4191 eV/atom (298 K, EMF).", "Measured on Cu2SnS3 (Cc): volume 20.06 Å³/atom (293 K, diffraction).", "Measured on Cu2SnS3 (Cc): volume 20.11 Å³/atom (diffraction)."], "notes_on_the_results": {"notes": ["The states at the Fermi level are averaged over about 0.1 eV. The mesh of k-points doesn't resolve so few, so they and the Sommerfeld coefficient are only rough.", "Through its 4 S, Cu shares corners with 7 Cu (Cu–S–Cu 111 to 114°) and 5 Sn. Through its 4 S, Sn shares corners with 10 Cu and 2 Sn (Sn–S–Sn 105°).", "Another structure of this formula, a measured one (COD 7246217) in space group Cc, lies 10 meV per atom below the crystal. That structure has a formation energy of −0.422 eV per atom and 20.0 Å³ per atom, and is listed with 12 atoms in its primitive cell. On its own mesh of k-points, that structure's gap is zero in r²SCAN.", "No lower state came from starting with parallel spins.", "Any gap is under 0.05 eV, as the valence and conduction bands touch or nearly do. They are at most 0.03 eV apart.", "With spin–orbit coupling any gap is at most 0.05 eV."]}, "run_times": {"relaxation_and_ground_state": ["The learned potential PET-MAD, first guess at the structure, which DFT may not use (12 atoms): 9 s on 4 vCPUs (Intel Xeon).", "r²SCAN single point, 4 runs (12 atoms): from 15 s (128 k-points, light settings) to 34 s (128 k-points, spin-polarised, light settings) on 4 vCPUs (AMD EPYC), summing to 91 s.", "r²SCAN single point (12 atoms, 384 k-points): 14 s on 16 vCPUs (AMD EPYC).", "r²SCAN relaxation (12 atoms, 180 k-points, 5 steps): 17 s on 16 vCPUs (AMD EPYC).", "r²SCAN single point with band energies, 2 runs (12 atoms, 180 k-points): 22 s (bands at 171 k-points) and 49 s (bands at 517 k-points) on 16 vCPUs (AMD EPYC).", "r²SCAN single point with band energies (12 atoms, 180 k-points, bands at 4 k-points): 25 s on 4 vCPUs (AMD EPYC).", "r²SCAN single point with density of states (12 atoms, 105 k-points, 840-point k-mesh for the density of states): 19 s on 16 vCPUs (AMD EPYC).", "r²SCAN+SOC single point with density of states (12 atoms, 105 k-points, 840-point k-mesh for the density of states): 2.7 min on 16 vCPUs (AMD EPYC).", "r²SCAN+SOC single point with band energies (12 atoms, 105 k-points, bands at 11 k-points): 23 s on 16 vCPUs (AMD EPYC).", "Together these used 90 vCPU-minutes."]}}